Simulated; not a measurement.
{"formula": "YNiHf2N4", "space_group": "Cmcm", "property": "electric field gradients and quadrupole couplings", "method": {"name": "r²SCAN", "program": "our DFT code", "known_error": "In our tests on 74 crystals, none a known magnet or with a U, 83 quadrupole couplings lay typically 10% from the measured ones, but small ones can be far off, and in four salts with nearly degenerate d orbitals Fe's Mössbauer splittings were mostly 1.6 to 3 times too large."}, "notes": ["The gradients are for atoms at rest. Vzz is the tensor's principal value of largest size. A coupling is the size of eQVzz/h, for the isotope's tabulated quadrupole moment Q (Stone, IAEA, INDC(NDS)-0833, 2021). A site's number counts its element's sites in the structure's order.", "Spin–orbit coupling is left out, which can move the gradients at and beside Hf. In our tests it moved some heavy elements' by next to nothing, and Bi's in Bi₂Se₃ by over half.", "The gradient at Ni is less sure than the known error says. In our repeats of gradients over 0.3 × 10²¹ V/m² that passed our other checks, our DFT code's and VASP's sizes differed by over a quarter at 17 of 48 sites of Ni and 12 of 44 of Ir, against 4% of all others.", "The gradients are those of the magnetic state, whose order, uneven filling of the orbitals or slight distortion can give a site a gradient or an asymmetry that the structure's symmetry forbids. Where it makes a site's atoms differ, the largest is given. An NQR line leaves out the hyperfine field of that order, which would split it.", "The remaining notes are on the crystal's structure and ground state.", "r²SCAN can give a metal moments that are too large, or that the real one lacks, and can choose the wrong order."], "caution": "Some of these results are doubtful; see the notes after them.", "values": {"sites": {"Y": {"Vzz_1e21_V_per_m2": 9.54, "asymmetry": 0.15}, "Ni": {"Vzz_1e21_V_per_m2": -4.43, "asymmetry": 0.63, "isotope": "61Ni", "quadrupole_coupling_size_MHz": 17.4, "highest_NQR_line_MHz": 9.24}, "Hf": {"Vzz_1e21_V_per_m2": 4.37, "asymmetry": 0.25, "isotope": "177Hf", "quadrupole_coupling_size_MHz": 356, "highest_NQR_line_MHz": 75.9}, "N1": {"Vzz_1e21_V_per_m2": -1.12, "asymmetry": 0.92, "Vzz_axis": "at 46° to its shortest bond (to Hf)", "isotope": "14N", "quadrupole_coupling_size_MHz": 0.553, "highest_NQR_line_MHz": 0.543}, "N2": {"Vzz_1e21_V_per_m2": -1.85, "asymmetry": 0.71, "Vzz_axis": "along c", "isotope": "14N", "quadrupole_coupling_size_MHz": 0.914, "highest_NQR_line_MHz": 0.848}, "N3": {"Vzz_1e21_V_per_m2": 1.27, "asymmetry": 0.34, "Vzz_axis": "towards a neighbouring Hf", "isotope": "14N", "quadrupole_coupling_size_MHz": 0.626, "highest_NQR_line_MHz": 0.523}}}, "structure": {"cell": {"a": 3.199, "b": 10.774, "c": 10.994}, "sites": [["Y", "4c", 0, 0.1095, 0.25], ["Ni", "4c", 0, 0.8464, 0.25], ["Hf", "8f", 0, 0.3678, 0.0567], ["N", "4a", 0, 0, 0], ["N", "4c", 0, 0.4521, 0.25], ["N", "8f", 0, 0.2685, 0.6125]], "relaxed_in": "r²SCAN", "starting_structure": "a calculated one from the Alexandria database"}, "ground_state": {"method": "r²SCAN", "program": "our DFT code", "energy_above_hull_meV_per_atom": 54, "magnetic_order": "antiferromagnetic", "kind_of_order_is_decided_in_this_method": false}, "notes_on_the_results": {"notes": ["By Löwdin's projections, N1's p orbital along the axis of Vzz holds 1.45 electrons, and the two across it 1.42 each on average; N2's p orbital along the axis of Vzz holds 1.49 electrons, and the two across it 1.41 each on average; N3's p orbital along the axis of Vzz holds 1.41 electrons, and the two across it 1.45 each on average. These counts move charge from anions to cations, so they compare only between sites with like neighbours, and to about 0.03 electron. In our tests an imbalance of under 0.2 electron followed the gradient poorly.", "At Y, Ni and Hf, a coarser mesh of k-points may change the gradient by up to a quarter, or by 0.04 × 10²¹ V/m² where it is small.", "Where the asymmetry is near 1, Vzz's sign and axis say little.", "The remaining notes are on the crystal's structure and ground state.", "The magnetic order is undecided, since the lowest states are too close to rank with confidence."]}, "run_times": {"this_property": ["Our DFT code, r²SCAN single point with electric field gradients, 2 runs (16 atoms, spin-polarised): 73 s (576 k-points) and 4.8 min (960 k-points) on 16 vCPUs.", "Our DFT code, r²SCAN single point (16 atoms, 450 k-points, spin-polarised): 3.2 min on 16 vCPUs (Intel Xeon).", "Together these used 2.4 vCPU-hours."]}}